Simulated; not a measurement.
{"formula": "C13H14BrNO3S", "space_group": "P-1", "property": "Bader charges", "method": {"name": "r²SCAN+rVV10, with Bader's analysis of the density", "program": "our DFT code", "known_error": "In our tests on over 100 crystals, our DFT code's and VASP's mean charges of an element differed by 0.01 e in the median, and by about 0.3 e at most, in perchlorates, where our DFT code's match a calculation with all the electrons."}, "notes": ["Sites are numbered by element in the order of the structure's list, and are given only where an element's atoms differ by 0.05 e or more.", "A Bader charge is not an oxidation state: in a salt it's usually smaller, and in an alloy it also counts how the atoms share the space.", "Our own script averages the atoms' charges, and gives any maximum of the density on a bond between two like atoms of a non-metal or metalloid to those atoms.", "The remaining notes are on the crystal's structure and ground state.", "In a crystal of molecules, the gap in r²SCAN+rVV10 was typically 35 to 45% narrower than by G₀W₀ in our tests."], "values": {"mean_charges_e": {"C": -0.01, "H": 0.16, "O": -1.41, "N": -1.2, "S": 3.39, "Br": -0.1}, "charges_of_unlike_sites_e": {"C1": -0.21, "C2": -0.01, "C3": -0.04, "C4": -0.03, "C5": -0.02, "C6": -0.02, "C7": -0.03, "C8": 0.0, "C9": 0.02, "C10": 0.03, "C11": 0.27, "C12": 0.01, "C13": -0.12, "H1": 0.03, "H2": 0.1, "H3": 0.52, "H4": 0.53, "H5": 0.11, "H6": 0.04, "H7": 0.03, "H8": 0.1, "H9": 0.01, "H10": 0.08, "H11": 0.1, "H12": 0.09, "H13": 0.53, "H14": 0.04}, "mean_basin_volumes_Å3": {"C": 10.7, "H": 5.6, "O": 17.2, "N": 13.2, "S": 5.0, "Br": 36.9}}, "structure": {"cell": {"a": 5.662, "b": 7.377, "c": 15.791, "alpha": 94.04, "beta": 96.93, "gamma": 93.98}, "sites": [["C", "2i", 0.0517, 0.2158, 0.278], ["C", "2i", 0.0889, 0.8024, 0.8981], ["C", "2i", 0.1414, 0.2657, 0.1363], ["C", "2i", 0.179, 0.8525, 0.7548], ["C", "2i", 0.167, 0.8062, 0.9923], ["C", "2i", 0.2126, 0.2748, 0.2239], ["C", "2i", 0.2466, 0.8617, 0.8426], ["C", "2i", 0.2652, 0.7928, 0.3009], ["C", "2i", 0.3112, 0.3794, 0.6967], ["C", "2i", 0.3674, 0.7665, 0.2258], ["C", "2i", 0.3761, 0.7351, 0.3763], ["C", "2i", 0.4139, 0.3513, 0.6217], ["C", "2i", 0.4218, 0.3191, 0.7717], ["H", "2i", 0.0307, 0.8548, 0.0297], ["H", "2i", 0.1, 0.8584, 0.3004], ["H", "2i", 0.1551, 0.6457, 0.4611], ["H", "2i", 0.1621, 0.8729, 0.4526], ["H", "2i", 0.1501, 0.4504, 0.6962], ["H", "2i", 0.2672, 0.3127, 0.0942], ["H", "2i", 0.2024, 0.6693, 1.0109], ["H", "2i", 0.3025, 0.899, 0.712], ["H", "2i", 0.3318, 0.893, 1.0111], ["H", "2i", 0.2817, 0.8111, 0.1667], ["H", "2i", 0.3301, 0.3992, 0.5629], ["H", "2i", 0.392, 0.3257, 0.2504], ["H", "2i", 0.3902, 0.7782, 0.5083], ["H", "2i", 0.4258, 0.9161, 0.8684], ["O", "2i", 0.0083, 0.0685, 0.4195], ["O", "2i", 0.0597, 0.3977, 0.4259], ["O", "2i", 0.3966, 0.2182, 0.402], ["N", "2i", 0.2639, 0.7609, 0.4541], ["S", "2i", 0.1369, 0.2261, 0.3899], ["Br", "2i", 0.2838, 0.3593, 0.8746]], "relaxed_in": "r²SCAN+rVV10", "starting_structure": "a measured one from the Crystallography Open Database"}, "ground_state": {"method": "r²SCAN+rVV10", "program": "our DFT code", "energy_above_hull_meV_per_atom": 202, "magnetic_order": "none"}, "notes_on_the_results": {"notes": ["The remaining notes are on the crystal's structure and ground state.", "Its volume ends 6% smaller than in the measured structure from which it began. The calculation leaves out thermal and zero-point expansion."]}, "run_times": {"this_property": ["Our DFT code, r²SCAN+rVV10 single point with Bader charges (66 atoms, 70 k-points): 37 s on 16 vCPUs (AMD EPYC)."]}}